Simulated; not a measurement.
{"formula": "Y3AlSe6", "space_group": "Cmc2_1", "property": "Pockels effect", "method": {"name": "r²SCAN perturbation theory for χ⁽²⁾, the Raman tensors and the Born charges, and r²SCAN+rVV10 finite displacements for the vibrations at Γ, in a clamped cell at 0 K and at low optical frequency", "program": "The DFT code, with our own scripts for combining those by Veithen, Gonze and Ghosez's formula", "known_error": "In our tests on ten bulk crystals with gaps over 1.5 eV in r²SCAN, a main entry was typically 16% from the measured one and 0.6 to 1.3 times it, but three or four times off against films of AlN and GaN, and other entries were rougher."}, "notes": ["r is in Voigt's notation, with x, y and z along a, b and c. Symmetry gives the entries that aren't listed, and all change sign in the inverted crystal.", "Each largest value is over all polarisations of the light and directions of the field. The field's sense, which isn't given, is the one that makes r positive, and its parts' signs follow that.", "A field E changes the refractive index n by −n³rE/2.", "The remaining notes are on the crystal's structure and ground state.", "The gap in r²SCAN+rVV10 is typically 20 to 30% too narrow, by our tests."], "values": {"largest_r_pm_per_V": 2.39, "largest_n3r_pm_per_V": 40.9, "largest_n3r_over_the_permittivity_along_the_field_pm_per_V": 3.27, "of_the_largest_r": {"light_polarised": "along c", "field": "along c", "electrons_part_pm_per_V": 1.05, "ions_part_pm_per_V": 1.34, "clamped_permittivity_along_the_field": 12.5, "vibrations_that_give_most": [{"frequency_cm-1": 158, "part_pm_per_V": 0.75, "kinetic_energy": "75% on Se and 23% on Y"}, {"frequency_cm-1": 176, "part_pm_per_V": 0.6, "kinetic_energy": "69% on Se and 30% on Y"}, {"frequency_cm-1": 157, "part_pm_per_V": -0.45, "kinetic_energy": "53% on Y and 46% on Se"}]}, "r_pm_per_V": {"r33": 2.39, "r23": -1.47, "r42": -1.08, "r51": -0.87, "r13": -0.82}, "electrons_parts_pm_per_V": {"r33": 1.05, "r23": -0.78, "r42": -0.76, "r51": -0.64, "r13": -0.63}, "ions_parts_pm_per_V": {"r33": 1.34, "r23": -0.69, "r42": -0.32, "r51": -0.22, "r13": -0.19}, "refractive_indices_for_light_polarised": {"along a": 2.606, "along b": 2.546, "along c": 2.577}}, "structure": {"cell": {"a": 11.152, "b": 13.795, "c": 6.698}, "sites": [["Y", "4a", 0, 0.0969, 0], ["Y", "8b", 0.183, 0.4014, 0.0986], ["Al", "4a", 0, 0.2973, 0.6368], ["Se", "4a", 0, 0.2813, 0.2836], ["Se", "4a", 0, 0.4585, 0.7785], ["Se", "8b", 0.1633, 0.0344, 0.2978], ["Se", "8b", 0.1668, 0.2321, 0.813]], "relaxed_in": "r²SCAN+rVV10", "starting_structure": "a calculated one from the Alexandria database"}, "ground_state": {"method": "r²SCAN+rVV10", "program": "dft", "energy_above_hull_meV_per_atom": 2, "magnetic_order": "none"}, "notes_on_the_results": {"notes": ["The electrons' response keeps r²SCAN's own gap, which is about 2.2 eV on its k-mesh, though a mesh can miss the band edges. The cell is clamped, as above its acoustic resonances, so the part that a piezoelectric strain adds is left out.", "The product n³r is largest for about the same light and field as r.", "The ratio of n³r to the clamped permittivity along the field is largest for about the same light and field as r."]}, "run_times": {"this_property": ["r²SCAN DFPT Raman tensors and χ⁽²⁾ with their ground state (20 atoms, 36 k-points, 80-point k-mesh for the density and further k-points of its own for the field's response): 20 min on 16 vCPUs (Intel Xeon).", "r²SCAN+rVV10 finite-difference Γ-point phonons with their ground state (20 atoms, 32 k-points): 5.3 min on 16 vCPUs (Intel Xeon).", "r²SCAN DFPT permittivity and Born charges with their ground state (20 atoms, 32 k-points, 150-point k-mesh for the density and further k-points of its own for the field's response): 9 s on one H100 GPU.", "Together these used 6.8 vCPU-hours and 9 s of an H100."]}}